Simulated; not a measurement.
{"formula": "CrPd3Au2", "space_group": "Cmmm", "property": "plasma frequency and Fermi velocity", "method": {"name": "r²SCAN", "program": "The DFT code and BoltzTraP2 26.3.1", "known_error": "In our tests on 28 metals, its plasma frequencies missed the measured ones by 13% in the median and were mostly too high, most of all in the magnets Fe and FeSn, at 1.7 and 2.6 times the measured."}, "notes": ["BoltzTraP2 interpolated the bands from 6188 irreducible k-points. The sums over the Fermi surface are at 300 K, without spin–orbit coupling, averaged over magnetic domains. The plasma frequency is Drude's, unscreened. All electrons are taken to have one mean free path λ, which isn't calculated. Correlations that make electrons heavier are left out.", "These are the figures of the magnetic order that is given, and can change much with that order.", "The remaining notes are on the crystal's structure and ground state.", "r²SCAN puts the magnetic metals Cr, Fe and Co too low in energy beside many of their compounds, so one that has been made can seem unstable, most of all where that element is among its competing phases.", "r²SCAN can give a metal moments that are too large, or that the real one lacks, and can choose the wrong order."], "structure": {"cell": {"a": 3.997, "b": 12.071, "c": 3.905}, "sites": [["Cr", "2a", 0, 0, 0], ["Pd", "2c", 0.5, 0, 0.5], ["Pd", "4j", 0, 0.1638, 0.5], ["Au", "4i", 0, 0.337, 0]], "relaxed_in": "r²SCAN", "starting_structure": "a guess, made by putting other elements into another crystal's structure, and relaxing or resizing it with learned potentials"}, "values": {"plasma_frequency_eV": 3.95, "rms_fermi_velocity_1e5_m_per_s": 3.26, "resistivity_times_mean_free_path_1e-16_ohm_m2": 12.8, "lowest_plasma_frequency_eV": 3.6, "highest_plasma_frequency_eV": 4.44, "resistivity_times_mean_free_path_along_best_axis_1e-16_ohm_m2": 10.6, "resistivity_times_mean_free_path_along_worst_axis_1e-16_ohm_m2": 16.7}, "ground_state": {"method": "r²SCAN", "program": "dft", "energy_above_hull_meV_per_atom": 1, "magnetic_order": "antiferromagnetic"}, "notes_on_the_results": {"notes": ["The plasma frequency is 4.44 eV along a, 3.76 along b and 3.60 along c, with a root mean square of 3.95. On their own k-mesh, these sums have 0.88 states per eV and atom at the Fermi level.", "The resistivity times λ is 10.6 × 10⁻¹⁶ Ω m² along a, 12.5 along b and 16.7 along c, with a harmonic mean of 12.8."]}, "run_times": {"this_property": ["r²SCAN single point with band energies, 31 runs (12 atoms, 486 k-points, spin-polarised): from 39 s (bands at 117 k-points) to 74 s (bands at 320 k-points) on 16 vCPUs (AMD EPYC), summing to 28 min.", "BoltzTraP2, band interpolation and Boltzmann transport, 4 runs (12 atoms): from 15 s (22 bands, 117 irreducible k-points) to 53 s (24 bands, 2,220 irreducible k-points) on 4 vCPUs (AMD EPYC), summing to 1.8 min.", "BoltzTraP2, band interpolation and Boltzmann transport (12 atoms, 24 bands, 6,188 irreducible k-points): 99 s on 32 vCPUs (AMD EPYC).", "Together these used 8.4 vCPU-hours."]}}